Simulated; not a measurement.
{"formula": "La4Zn3O9", "space_group": "Pnma", "property": "orbital make-up of the electronic states", "method": {"name": "r²SCAN, with Löwdin's projections of the states", "program": "our DFT code", "known_error": "In our tests on 61 crystals, our DFT code and VASP agreed within 0.05 eV on a centre and 1 point on a share nine times in ten, but another choice of orbitals often changes a share by 10 to 60% of itself, and typically moves a centre by 0.1 eV, or by 0.3 for an early metal's d and 0.7 for a metal's p."}, "notes": ["Our DFT code projects the states on free atoms' orbitals, made orthogonal by Löwdin's method, and our own script averages over energy, so counts and shares are approximate.", "A shell's centre is the mean energy of the middle 80% of its filled states, over all its element's atoms, and its marks are the means around their 10% and 90% points. Its count includes its share of the bonds, so a formally empty shell has one too.", "What a shell has below the lowest energy that is counted, as in the 2s bands of N, O and F, is left out, so its count can be short.", "In our tests against measurement (in arXiv:1505.05245 and arXiv:2007.11150), r²SCAN put the d states of Zn and Cd 1.6 to 3.2 eV too high.", "Energies are from the valence-band top, and states are counted down to −12 eV, or −17 for Zn 3d. A shell may have gaps between its marks, so its centre is a mean and needn't be a level. Weight in a distant band can pull a mark far out, and the centre too.", "The shares of the highest filled and the lowest empty state are means over any states that are degenerate with them. Those within 0.3 eV can differ, since a flatter band nearby can outweigh that state.", "The rest of the states lies in shells that aren't named, such as most elements' outer s, or in no orbital, as between the atoms. At the lowest empty state it is so large that the named shells are a poor description. Most metals' empty p shells aren't projected on, so their neighbours' counts and shares take in part of that weight.", "The d shell of La is wide enough to take in part of the neighbours' states, so its weight in the filled states can be too high.", "The f shell of La is empty in the free atom, so its count is mixed in from other states, and its weight in the filled states depends much on the projection.", "r²SCAN puts the empty f levels of La too low, so their share of the lowest empty states can be too high.", "The remaining notes are on the crystal's structure and ground state.", "The gap of an oxide of Zn, Cd, In or tetravalent Sn in r²SCAN is often half the real one."], "structure": {"cell": {"a": 5.508, "b": 28.379, "c": 5.695}, "sites": [["La", "8d", 0.2329, 0.1729, 0.0165], ["La", "8d", 0.2552, 0.0497, 0.9864], ["Zn", "4c", 0.2088, 0.25, 0.5556], ["Zn", "8d", 0.2476, 0.1101, 0.501], ["O", "4c", 0.3462, 0.25, 0.884], ["O", "8d", 0.0165, 0.6192, 0.2655], ["O", "8d", -0.0059, 0.6026, 0.7594], ["O", "8d", 0.2119, 0.6898, 0.9209], ["O", "8d", 0.2586, 0.5303, 0.0702]], "relaxed_in": "r²SCAN", "starting_structure": "a calculated one from the Materials Project"}, "values": {"filled_shells": {"La 5d": {"electrons_per_atom": 1.2, "centre_eV": -3.96, "lower_mark_eV": -6.1, "upper_mark_eV": -2.6}, "La 4f": {"electrons_per_atom": 0.2, "centre_eV": -3.06, "lower_mark_eV": -5.1, "upper_mark_eV": -2.1}, "Zn 3d": {"electrons_per_atom": 9.9, "centre_eV": -5.89, "lower_mark_eV": -6.8, "upper_mark_eV": -3.3}, "O 2p": {"electrons_per_atom": 5.0, "centre_eV": -3.44, "lower_mark_eV": -6.1, "upper_mark_eV": -2.0}}, "shares_within_0.3_eV_of_the_valence_band_top_percent": {"O 2p": 72, "Zn 3d": 25, "La 5d": 1, "the rest": 2}, "shares_within_0.3_eV_of_the_conduction_band_bottom_percent": {"La 5d": 37, "La 4f": 25, "O 2p": 9, "the rest": 29}, "shares_of_the_highest_filled_state_percent": {"O 2p": 73, "Zn 3d": 25, "the rest": 1}, "shares_of_the_lowest_empty_state_percent": {"O 2p": 10, "La 4f": 6, "La 5d": 3, "Zn 3d": 1, "the rest": 80}}, "ground_state": {"method": "r²SCAN", "program": "our DFT code", "energy_above_hull_meV_per_atom": 55, "magnetic_order": "none"}, "run_times": {"this_property": ["Our DFT code, r²SCAN single point with density of states (64 atoms, 75 k-points, 300-point k-mesh for the density of states): 4.8 min on 16 vCPUs (AMD EPYC)."]}}